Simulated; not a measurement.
{"material": "amorphous Si₈₀Mg₂₀ oxide", "nominal_atomic_percent": {"Mg": 7.14, "O": 64.29, "Si": 28.57}, "how_its_cells_were_made": "The learned potential PET-MAD-S 1.6 cooled 6 melts of about 98 atoms (starting temperature 3900 to 4500 K) at 85 to 98 K/ps, with its pressure corrected to DFT's, to 45% of their starting temperature, and then to 300 K in a few ps. VASP, in r²SCAN+rVV10 without spin, then relaxed each glass's atoms and volume at 0 K. Springs kept the hot anions from pairing. So fast a quench leaves more disorder than a real glass has, and the composition may really crystallise or unmix.", "cell": "Number 3 of 6. One cell's values scatter about the glass's.", "atoms_in_the_cell": {"Mg": 7, "O": 63, "Si": 28}, "structure": {"method": "A learned potential's quench, last relaxed in r²SCAN+rVV10 by our DFT code.", "cubic_cell_side_angstrom": 11.083, "positions_angstrom": {"Mg": [[0.36, 9.12, 10.86], [3.92, 9.19, 9.93], [11.04, 10.23, 3.3], [1.82, 1.53, 5.5], [3.42, 6.92, 5.88], [9.67, 7.51, 9.12], [7.82, 10.66, 4.34]], "O": [[4.09, 0.05, 9.88], [9.23, 4.96, 5.77], [4.98, 2.22, 9.75], [5.57, 1.58, 5.62], [7.83, 6.81, 9.68], [7.1, 4.41, 10.59], [5.61, 8.13, 7.26], [3.37, 0.08, 5.87], [1.63, 9.54, 7.08], [2.79, 7.48, 2.21], [2.93, 5.76, 4.23], [9.18, 9.43, 3.53], [6.62, 1.66, 8.11], [0.97, 3.08, 1.26], [6.98, 7.36, 1.02], [2.38, 2.1, 10.14], [5.91, 10.14, 5.39], [5.54, 8.29, 10.11], [2.15, 6.69, 7.39], [7.83, 0.87, 3.0], [8.08, 0.75, 6.18], [10.4, 1.2, 2.43], [3.99, 1.43, 1.1], [9.71, 7.42, 4.95], [7.51, 7.27, 3.5], [3.44, 10.0, 1.84], [2.98, 4.88, 1.81], [6.04, 5.62, 8.29], [9.86, 2.8, 7.12], [9.91, 7.05, 2.38], [1.11, 0.04, 8.99], [10.42, 6.7, 7.35], [0.52, 4.58, 8.2], [10.97, 2.39, 9.42], [0.61, 0.68, 0.28], [0.82, 9.3, 1.82], [10.32, 10.66, 6.96], [5.44, 10.61, 7.95], [8.46, 2.78, 1.23], [10.31, 7.52, 10.92], [1.29, 2.14, 7.2], [0.74, 4.72, 3.23], [9.32, 5.17, 0.59], [8.48, 4.63, 8.34], [6.59, 0.24, 10.31], [1.15, 10.7, 4.77], [2.33, 8.74, 10.93], [10.81, 9.05, 8.96], [7.82, 9.57, 7.17], [0.85, 5.2, 5.72], [5.09, 6.37, 2.69], [7.39, 3.31, 6.25], [8.08, 9.17, 10.42], [0.7, 5.72, 0.87], [5.19, 6.09, 5.81], [2.3, 3.13, 4.63], [8.81, 0.18, 8.95], [4.45, 0.53, 3.54], [7.2, 4.96, 2.11], [8.87, 0.28, 0.55], [3.06, 8.64, 5.05], [1.92, 0.96, 2.58], [7.77, 6.86, 6.71]], "Si": [[2.34, 8.84, 1.47], [8.01, 4.29, 0.87], [6.85, 1.85, 6.55], [3.46, 0.46, 2.27], [9.25, 6.51, 6.17], [3.8, 1.51, 10.57], [0.86, 5.83, 7.21], [1.37, 4.57, 1.76], [4.78, 0.28, 5.09], [2.26, 9.86, 5.61], [8.09, 10.8, 10.35], [5.61, 0.78, 9.12], [8.74, 3.92, 6.89], [0.2, 3.0, 7.92], [6.98, 7.95, 10.6], [7.3, 5.29, 9.24], [1.73, 4.59, 4.52], [0.98, 1.34, 9.9], [8.78, 10.89, 7.38], [0.41, 10.08, 7.96], [8.78, 1.31, 1.83], [6.66, 6.48, 2.34], [10.31, 6.39, 0.95], [0.72, 1.55, 1.65], [3.5, 6.14, 2.72], [6.14, 6.58, 6.94], [9.06, 7.81, 3.52], [6.18, 9.58, 6.99]]}}, "density": {"method": "The volume that VASP's r²SCAN+rVV10 gave after the learned potential's quench.", "known_error": "It was 4% from the measured density (root mean square) in 45 oxide glasses and dense films.", "g_per_cm3": 2.4}, "thermal_conductivity": {"method": "Calculated by the harmonic theory of Allen and Feldman, in r²SCAN+rVV10 without spin, by our plane-wave PAW DFT code. That relaxed the cell's atoms again at its volume, to 0.003 eV/Å, and found its force constants by perturbation theory, at 500 eV and Γ. They were interpolated to 4×4×4 wavevectors, with the long-ranged forces of the Born charges. A mode's diffusivity sums its couplings to the others by the heat flux, and we gave that sum's delta function a Gaussian's standard deviation of 1.5 meV, which is four spacings of the lower half of the modes. The modes have Bose–Einstein statistics, and the structure is frozen at every temperature. Anharmonicity, the long free paths of sound waves, any electrons' heat and a film's interfaces are left out.", "known_error": "It usually reads low, and it failed its check on films. For about 55 bulk oxide glasses at room temperature, it gave a median 0.8 of the measured value, and 0.65 to 1.1 for eight in ten. About a quarter of those were measured as diffusivities, which we multiplied by our own heat capacities. For 19 oxide and nitride films the median was 0.8 too, but that range was 0.5 to 1.6, and it predicted the changes between one laboratory's films no better than assuming none. In–Zn and In–Ga–Zn oxides read 0.45 to 0.75, and no oxide of Hf or Zr could be checked. Other temperatures are nearly unchecked, and the cold values can be much lower still, as Si₃N₄'s was at 100 K.", "at_300_k_w_per_m_k": 0.898, "along_x_y_and_z_at_300_k_w_per_m_k": [0.934, 0.889, 0.871], "by_temperature_w_per_m_k": {"100 K": 0.444, "150 K": 0.624, "200 K": 0.747, "250 K": 0.833, "300 K": 0.898, "400 K": 0.985, "500 K": 1.04, "600 K": 1.08}}, "dielectric_response": {"method": "Perturbation theory in r²SCAN+rVV10 by our DFT code, on a shifted 2×2×2 mesh, with the ions' part from the harmonic modes at Γ. One soft mode can dominate that part in a cell.", "known_error": "These weren't themselves checked against measurements. In 356 oxide cells both constants were a median 2% above those of a method in VASP, whose static constant erred by about 25% against measured oxides. That one was 1.6 to 1.8 times too high for five of nine films with much La or Zr, and only 0.4 to 0.6 of the four highest measured constants, those of Nb₂O₅, SrTa₂O₆, LaLuO₃ and a bismuth borate.", "electronic_dielectric_constant": 2.28, "static_dielectric_constant": 4.84, "mean_born_charges_e": {"Mg": 2.01, "O": -1.62, "Si": 3.14}}, "run_times": ["r²SCAN+rVV10 relaxation, perturbation theory with a field and Allen–Feldman sums in our DFT code (98 atoms): 384 s on 16 vCPUs (AMD EPYC)."]}